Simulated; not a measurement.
{"material": "TiAl₂ on In₂AsP(001)", "family": "metallic compounds on III–V and II–VI semiconductors", "design": {"semiconductor": "In2AsP", "face": "(001)", "contact": "TiAl2"}, "name": "TiAl₂ on In₂AsP(001)", "semiconductor": "In2AsP", "semiconductor_face": "(001)", "contact": "TiAl2", "contact_structure": "relaxed from COD 1528043", "contact_space_group": "Cmmm", "spin": "none, so any magnetic order is left out", "terminating_element": null, "segregated_element": null, "method": "Periodic cells of alternating semiconductor and contact, each with two interfaces and its own orientation of the contact, which takes the strain. The learned potential PET-MAD chose each cell's endings and arrangement. Our DFT code then relaxed all but the semiconductor's middle in r²SCAN (PAW, 480 eV). A barrier joins r²SCAN's Fermi level to the bulk's HSE06 band edges through the electrostatic potential in that middle, with spin–orbit coupling in the valence edge. It and the interface energy are means of the cell's two interfaces. The interface energy is against the bulk semiconductor and the strained contact, whose strain energy is the learned potential's, at the chemical potentials given, which are in the middle of any range that is left free, and against the pure element for any added atoms. That with no reservoir has each cell at the potentials that favour it least, of those that the two crystals allow with the difference between the two mixed elements held as given. A relaxation has settled once its forces are under 0.12 eV/Å and the next step promises under 0.03 eV, or once they are under 0.35 eV/Å and two steps have gained under 0.03 eV.", "check_against_measurements": {"summary": "This method failed its comparison with measurements on such contacts. Against 47 published barriers of cleanly laid contacts on III–V crystals, nearly all pure metals and two on an antimony-covered face, it was 0.30 eV off (root mean square), and 0.19 eV too low on average. The difference between two contacts on one crystal was 0.22 eV off, which is worse than the 0.17 eV of predicting none, though the difference between two semiconductors under one metal did beat that. These compounds, the ordered alloys and interface energies are unchecked. So these values are this method's, and aren't known to be a real contact's.", "properties": {}}, "notes": ["arsenic's chemical potential is against its layers as r²SCAN relaxed them, which lie much further apart than in grey arsenic", "every interface is clean and at 0 K; the search lets the outer 3 to 4 Å of each crystal mix, which for a reactive metal can take up most or all of the contact, as that may be only 11 Å thick", "the search is short and can miss the lowest arrangement, and the barriers have no image lowering or band bending", "the k-mesh is shifted to leave out the zone's centre, so states at a band's very edge aren't sampled; a negative barrier means that the Fermi level lies in the band, and its size is rough", "VASP supplied the band edges' small steps from the k-mesh to the true extrema, and the spin–orbit shift", "the two mixed elements' chemical potentials differ as the energies of formation of InAs and InP do, or as nearly as the contact allows", "In₂AsP is an ordered crystal, which stands for the alloy with equal parts"], "caution": "Some of these results are doubtful; see the notes after them.", "electron_barrier_eV": -0.05, "hole_barrier_eV": 0.8, "hse06_band_gap_eV": 0.75, "interface_energy_J_per_m2": 0.69, "interface_energy_with_no_reservoir_J_per_m2": 1.26, "values_are": "means over the cells", "cells_without_a_result": 0, "barrier_standard_error_eV": 0.07, "barrier_standard_error_is": "from the 0.14 eV by which such a contact's cells usually scatter", "chemical_potentials_against_the_elements_eV": {"In": -0.37, "As": -0.39, "P": -0.37, "Ti": -0.71, "Al": -0.36}, "cells": [{"contact_face": "(001)", "contact_strains_percent": [2.3, -0.5], "area_angstrom2": 72.2, "formula": "Al37As20In36P21Ti23", "electron_barrier_eV": 0.08, "hole_barrier_eV": 0.67, "interface_energy_J_per_m2": 0.68, "k_mesh": [4, 4, 1], "largest_force_eV_per_angstrom": 0.035, "relaxation_settled": true, "thickest_mixed_layer_angstrom": 0.3, "contact_atoms": 60, "contact_atoms_over_3.6_angstrom_from_the_semiconductors": 33, "structure_from_the_learned_potential": {"lattice_angstrom": [[8.495, 0.0, 0.0], [0.0, 8.496, 0.0], [-4.025, -0.996, 41.821]], "species": ["Al", "Al", "Al", "Al", "Al", "Al", "Al", "Al", "Al", "P", "Ti", "Ti", "Ti", "Al", "Ti", "Al", "Ti", "P", "P", "P", "P", "In", "In", "In", "In", "As", "As", "As", "As", "In", "In", "In", "In", "P", "P", "P", "P", "In", "In", "In", "In", "As", "As", "As", "As", "In", "In", "In", "In", "P", "P", "P", "P", "In", "In", "In", "In", "As", "As", "As", "As", "In", "In", "In", "In", "P", "P", "P", "P", "In", "In", "In", "In", "As", "As", "As", "As", "In", "In", "In", "In", "P", "P", "P", "P", "In", "In", "In", "In", "As", "As", "As", "Ti", "As", "Ti", "Ti", "Al", "Al", "Ti", "Ti", "Ti", "Al", "Al", "Al", "Al", "Al", "Al", "Al", "Al", "Al", "Ti", "Ti", "Ti", "Ti", "Ti", "Ti", "Al", "Al", "Al", "Al", "Al", "Al", "Al", "Al", "Al", "Al", "Al", "Al", "Ti", "Ti", "Ti", "Ti", "Ti", "Ti", "Al", "Al", "Al"], "cartesian_positions_angstrom": [[5.133, 3.505, -17.212], [7.841, 3.466, -17.157], [2.126, 0.611, -17.112], [7.886, 0.7, -17.085], [5.013, 0.671, -17.073], [5.024, 6.253, -16.97], [2.066, 3.462, -16.996], [2.199, 6.287, -16.927], [7.813, 6.212, -16.936], [6.327, 4.498, -15.077], [6.34, 2.043, -15.105], [3.675, 8.065, -15.05], [0.62, 7.824, -15.054], [6.331, 7.688, -15.002], [3.867, 4.352, -15.017], [2.063, 1.962, -14.801], [0.332, 4.559, -14.79], [2.317, 6.123, -14.445], [4.225, 2.013, -13.858], [8.43, 2.02, -13.726], [7.797, 6.552, -13.441], [4.445, 8.21, -12.289], [4.239, 4.363, -12.206], [8.469, 4.266, -11.944], [0.122, 0.032, -11.887], [2.338, 8.498, -10.534], [6.391, 0.036, -10.509], [6.291, 4.238, -10.513], [2.173, 4.255, -10.497], [6.371, 6.383, -8.962], [6.354, 2.138, -8.936], [2.125, 6.391, -8.954], [2.133, 2.118, -8.959], [8.495, 6.372, -7.501], [8.495, 2.124, -7.501], [4.247, 6.372, -7.501], [4.247, 2.124, -7.501], [0.0, 0.0, -6.048], [8.495, 4.248, -6.048], [4.247, 0.0, -6.048], [4.247, 4.248, -6.048], [6.371, 8.496, -4.501], [6.371, 4.248, -4.501], [2.124, 8.496, -4.501], [2.124, 4.248, -4.501], [6.371, 6.372, -2.952], [6.371, 2.124, -2.952], [2.124, 6.372, -2.952], [2.124, 2.124, -2.952], [8.495, 6.372, -1.5], [8.495, 2.124, -1.5], [4.247, 6.372, -1.5], [4.247, 2.124, -1.5], [0.0, 0.0, -0.047], [8.495, 4.248, -0.047], [4.247, 0.0, -0.047], [4.247, 4.248, -0.047], [6.371, 8.496, 1.5], [6.371, 4.248, 1.5], [2.124, 8.496, 1.5], [2.124, 4.248, 1.5], [6.371, 6.372, 3.048], [6.371, 2.124, 3.048], [2.124, 6.372, 3.048], [2.124, 2.124, 3.048], [8.495, 6.372, 4.501], [8.495, 2.124, 4.501], [4.247, 6.372, 4.501], [4.247, 2.124, 4.501], [0.0, 0.0, 5.954], [8.495, 4.248, 5.954], [4.247, 0.0, 5.954], [4.247, 4.248, 5.954], [6.371, 8.496, 7.501], [6.371, 4.248, 7.501], [2.124, 8.496, 7.501], [2.124, 4.248, 7.501], [6.349, 6.393, 9.122], [6.236, 2.106, 9.024], [2.25, 6.373, 9.007], [2.146, 2.128, 9.028], [8.427, 1.867, 10.336], [0.138, 6.362, 10.434], [4.202, 2.237, 10.593], [4.221, 6.461, 10.645], [8.456, 4.088, 11.502], [0.66, 8.412, 12.021], [3.891, 0.149, 12.134], [3.868, 4.342, 12.195], [6.605, 8.376, 13.159], [6.644, 5.126, 13.243], [1.188, 2.698, 13.478], [2.374, 0.681, 14.658], [2.398, 6.636, 14.676], [5.13, 6.691, 14.818], [8.182, 6.826, 14.819], [8.072, 1.118, 14.858], [5.207, 3.842, 14.872], [5.301, 1.095, 14.9], [2.561, 4.15, 14.916], [7.97, 3.88, 14.972], [3.739, 2.399, 16.783], [0.994, 8.185, 16.816], [6.667, 2.478, 16.833], [6.611, 8.09, 16.844], [1.075, 2.554, 16.844], [3.905, 8.207, 16.844], [6.717, 5.409, 16.86], [0.93, 5.28, 16.86], [3.883, 5.336, 16.868], [2.334, 0.981, 18.799], [5.161, 6.659, 18.812], [7.992, 3.819, 18.818], [8.194, 6.836, 18.815], [2.509, 3.995, 18.796], [5.339, 1.18, 18.805], [2.423, 6.749, 18.822], [5.255, 3.913, 18.828], [8.09, 1.079, 18.826], [1.015, 8.157, 20.811], [3.849, 5.342, 20.789], [6.687, 2.512, 20.804], [6.723, 5.382, 20.805], [1.06, 2.548, 20.799], [3.894, 8.208, 20.788], [3.782, 2.441, 20.78], [6.627, 8.094, 20.79], [0.936, 5.276, 20.798], [2.366, 0.978, 22.807], [5.17, 6.647, 22.805], [7.989, 3.849, 22.853], [8.154, 6.802, 22.814], [2.507, 4.036, 22.7], [5.356, 1.141, 22.702], [2.422, 6.729, 22.806], [5.244, 3.909, 22.794], [8.074, 1.078, 22.772]]}, "structure_relaxed_in_r2scan": {"lattice_angstrom": [[8.495, 0.0, 0.0], [0.0, 8.496, 0.0], [-3.977, -0.959, 41.842]], "species": ["Al", "Al", "Al", "Al", "Al", "Al", "Al", "Al", "Al", "P", "Ti", "Ti", "Ti", "Al", "Ti", "Al", "Ti", "P", "P", "P", "P", "In", "In", "In", "In", "As", "As", "As", "As", "In", "In", "In", "In", "P", "P", "P", "P", "In", "In", "In", "In", "As", "As", "As", "As", "In", "In", "In", "In", "P", "P", "P", "P", "In", "In", "In", "In", "As", "As", "As", "As", "In", "In", "In", "In", "P", "P", "P", "P", "In", "In", "In", "In", "As", "As", "As", "As", "In", "In", "In", "In", "P", "P", "P", "P", "In", "In", "In", "In", "As", "As", "As", "Ti", "As", "Ti", "Ti", "Al", "Al", "Ti", "Ti", "Ti", "Al", "Al", "Al", "Al", "Al", "Al", "Al", "Al", "Al", "Ti", "Ti", "Ti", "Ti", "Ti", "Ti", "Al", "Al", "Al", "Al", "Al", "Al", "Al", "Al", "Al", "Al", "Al", "Al", "Ti", "Ti", "Ti", "Ti", "Ti", "Ti", "Al", "Al", "Al"], "cartesian_positions_angstrom": [[5.091, 3.498, -17.242], [7.807, 3.453, -17.191], [2.073, 0.614, -17.161], [7.847, 0.682, -17.117], [4.97, 0.678, -17.069], [4.986, 6.263, -17.048], [2.041, 3.459, -17.016], [2.165, 6.283, -16.985], [7.78, 6.209, -16.984], [6.298, 4.452, -15.107], [6.328, 2.028, -15.102], [3.65, 8.058, -15.038], [0.582, 7.769, -15.105], [6.315, 7.636, -15.05], [3.886, 4.287, -14.984], [2.046, 1.938, -14.855], [0.28, 4.611, -14.798], [2.291, 6.105, -14.5], [4.192, 1.942, -13.868], [8.463, 2.098, -13.727], [7.745, 6.571, -13.421], [4.425, 8.154, -12.304], [4.314, 4.369, -12.226], [8.56, 4.283, -11.932], [0.089, 0.068, -11.927], [2.313, 8.499, -10.562], [6.361, 0.044, -10.519], [6.35, 4.235, -10.516], [2.247, 4.251, -10.487], [6.376, 6.386, -8.974], [6.356, 2.139, -8.938], [2.123, 6.398, -8.962], [2.135, 2.106, -8.963], [8.495, 6.372, -7.501], [8.495, 2.124, -7.501], [4.247, 6.372, -7.501], [4.247, 2.124, -7.501], [0.0, 0.0, -6.048], [8.495, 4.248, -6.048], [4.247, 0.0, -6.048], [4.247, 4.248, -6.048], [6.371, 8.496, -4.501], [6.371, 4.248, -4.501], [2.124, 8.496, -4.501], [2.124, 4.248, -4.501], [6.371, 6.372, -2.952], [6.371, 2.124, -2.952], [2.124, 6.372, -2.952], [2.124, 2.124, -2.952], [8.495, 6.372, -1.5], [8.495, 2.124, -1.5], [4.247, 6.372, -1.5], [4.247, 2.124, -1.5], [0.0, 0.0, -0.047], [8.495, 4.248, -0.047], [4.247, 0.0, -0.047], [4.247, 4.248, -0.047], [6.371, 8.496, 1.5], [6.371, 4.248, 1.5], [2.124, 8.496, 1.5], [2.124, 4.248, 1.5], [6.371, 6.372, 3.048], [6.371, 2.124, 3.048], [2.124, 6.372, 3.048], [2.124, 2.124, 3.048], [8.495, 6.372, 4.501], [8.495, 2.124, 4.501], [4.247, 6.372, 4.501], [4.247, 2.124, 4.501], [0.0, 0.0, 5.954], [8.495, 4.248, 5.954], [4.247, 0.0, 5.954], [4.247, 4.248, 5.954], [6.371, 8.496, 7.501], [6.371, 4.248, 7.501], [2.124, 8.496, 7.501], [2.124, 4.248, 7.501], [6.334, 6.393, 9.135], [6.213, 2.099, 9.037], [2.246, 6.37, 9.024], [2.12, 2.126, 9.038], [8.406, 1.839, 10.344], [0.125, 6.371, 10.439], [4.169, 2.211, 10.602], [4.207, 6.416, 10.687], [8.416, 4.073, 11.491], [0.703, 8.398, 12.066], [3.873, 0.126, 12.164], [3.864, 4.272, 12.249], [6.606, 8.398, 13.17], [6.706, 5.202, 13.294], [1.294, 2.794, 13.398], [2.35, 0.715, 14.654], [2.388, 6.652, 14.73], [5.079, 6.721, 14.813], [8.205, 6.887, 14.854], [8.099, 1.151, 14.854], [5.253, 3.885, 14.871], [5.33, 1.112, 14.914], [2.589, 4.158, 14.978], [8.037, 3.884, 14.982], [3.766, 2.421, 16.805], [1.009, 8.217, 16.842], [6.683, 2.508, 16.838], [6.618, 8.119, 16.863], [1.103, 2.577, 16.867], [3.905, 8.23, 16.86], [6.733, 5.437, 16.866], [0.952, 5.309, 16.882], [3.906, 5.362, 16.884], [2.333, 1.0, 18.82], [5.167, 6.67, 18.828], [7.997, 3.834, 18.811], [8.202, 6.867, 18.812], [2.537, 4.021, 18.808], [5.353, 1.216, 18.809], [2.433, 6.767, 18.826], [5.269, 3.937, 18.838], [8.101, 1.102, 18.837], [1.015, 8.172, 20.805], [3.853, 5.366, 20.791], [6.692, 2.531, 20.796], [6.735, 5.405, 20.806], [1.067, 2.573, 20.798], [3.898, 8.226, 20.78], [3.789, 2.462, 20.778], [6.633, 8.117, 20.788], [0.948, 5.296, 20.794], [2.366, 0.991, 22.785], [5.18, 6.674, 22.8], [7.986, 3.864, 22.835], [8.168, 6.841, 22.813], [2.518, 4.054, 22.703], [5.351, 1.177, 22.689], [2.428, 6.758, 22.808], [5.25, 3.933, 22.781], [8.077, 1.099, 22.771]]}}, {"contact_face": "(010)", "contact_strains_percent": [-2.9, -4.8], "area_angstrom2": 72.2, "formula": "Al48As20In36P22Ti30", "electron_barrier_eV": -0.04, "hole_barrier_eV": 0.79, "interface_energy_J_per_m2": 0.55, "k_mesh": [4, 4, 1], "largest_force_eV_per_angstrom": 0.036, "relaxation_settled": true, "thickest_mixed_layer_angstrom": 0.7, "contact_atoms": 78, "contact_atoms_over_3.6_angstrom_from_the_semiconductors": 50, "structure_from_the_learned_potential": {"lattice_angstrom": [[8.495, 0.0, 0.0], [0.0, 8.496, 0.0], [-3.973, 1.218, 45.138]], "species": ["Al", "Ti", "Ti", "Al", "Ti", "Ti", "Al", "Al", "Al", "Ti", "P", "P", "Al", "Al", "Al", "Ti", "Ti", "Ti", "Ti", "Ti", "P", "P", "As", "In", "In", "In", "In", "As", "As", "As", "As", "In", "In", "In", "In", "P", "P", "P", "P", "In", "In", "In", "In", "As", "As", "As", "As", "In", "In", "In", "In", "P", "P", "P", "P", "In", "In", "In", "In", "As", "As", "As", "As", "In", "In", "In", "In", "P", "P", "P", "P", "In", "In", "In", "In", "As", "As", "As", "As", "In", "In", "In", "In", "P", "P", "P", "P", "In", "In", "In", "In", "As", "As", "As", "P", "P", "Ti", "Ti", "Ti", "Ti", "Ti", "Al", "Al", "Al", "Al", "Al", "Al", "Al", "Al", "Al", "Ti", "Ti", "Ti", "Al", "Ti", "Ti", "Al", "Al", "Al", "Al", "Al", "Al", "Al", "Al", "Al", "Al", "Ti", "Ti", "Ti", "Ti", "Ti", "Al", "Al", "Al", "Al", "Al", "Al", "Al", "Al", "Al", "Al", "Ti", "Ti", "Ti", "Ti", "Ti", "Al", "Al", "Al", "Al", "Al", "Al", "Al", "Al", "Al", "Al"], "cartesian_positions_angstrom": [[4.272, 6.446, -17.205], [3.404, 3.907, -17.244], [5.13, 0.476, -17.214], [0.794, 4.724, -17.12], [1.735, 7.29, -17.224], [6.784, 5.588, -17.206], [5.97, 3.039, -17.071], [2.552, 1.348, -17.068], [7.704, 8.125, -17.061], [0.007, 2.178, -17.148], [2.47, 5.59, -15.556], [6.041, 7.254, -15.34], [4.263, 2.211, -15.242], [7.597, 3.865, -15.066], [0.928, 0.521, -15.06], [3.608, 7.941, -14.939], [4.96, 5.004, -14.917], [1.75, 3.3, -14.915], [6.758, 1.096, -14.888], [0.048, 6.425, -14.868], [2.691, 1.407, -13.65], [5.824, 3.022, -13.642], [3.415, 6.224, -13.132], [0.188, 4.858, -12.366], [8.444, 7.963, -12.337], [4.064, 8.469, -11.794], [4.497, 4.265, -11.664], [6.399, 0.089, -10.636], [2.117, 4.124, -10.569], [1.846, 8.42, -10.445], [6.756, 4.369, -10.436], [6.378, 6.492, -8.936], [6.409, 2.172, -8.969], [2.115, 6.272, -8.954], [2.086, 2.067, -8.937], [8.495, 6.372, -7.501], [8.495, 2.124, -7.501], [4.247, 6.372, -7.501], [4.247, 2.124, -7.501], [0.0, 0.0, -6.048], [8.495, 4.248, -6.048], [4.247, 0.0, -6.048], [4.247, 4.248, -6.048], [6.371, 8.496, -4.501], [6.371, 4.248, -4.501], [2.124, 8.496, -4.501], [2.124, 4.248, -4.501], [6.371, 6.372, -2.952], [6.371, 2.124, -2.952], [2.124, 6.372, -2.952], [2.124, 2.124, -2.952], [8.495, 6.372, -1.5], [8.495, 2.124, -1.5], [4.247, 6.372, -1.5], [4.247, 2.124, -1.5], [0.0, 0.0, -0.047], [8.495, 4.248, -0.047], [4.247, 0.0, -0.047], [4.247, 4.248, -0.047], [6.371, 8.496, 1.5], [6.371, 4.248, 1.5], [2.124, 8.496, 1.5], [2.124, 4.248, 1.5], [6.371, 6.372, 3.048], [6.371, 2.124, 3.048], [2.124, 6.372, 3.048], [2.124, 2.124, 3.048], [8.495, 6.372, 4.501], [8.495, 2.124, 4.501], [4.247, 6.372, 4.501], [4.247, 2.124, 4.501], [0.0, 0.0, 5.954], [8.495, 4.248, 5.954], [4.247, 0.0, 5.954], [4.247, 4.248, 5.954], [6.371, 8.496, 7.501], [6.371, 4.248, 7.501], [2.124, 8.496, 7.501], [2.124, 4.248, 7.501], [6.446, 6.406, 9.032], [6.29, 2.091, 9.025], [2.236, 6.368, 9.061], [2.011, 2.128, 9.05], [4.15, 2.297, 10.466], [0.091, 6.153, 10.475], [8.381, 1.913, 10.538], [4.358, 6.608, 10.553], [4.933, 4.398, 11.759], [7.782, 4.07, 11.837], [0.046, 8.227, 11.956], [4.134, 0.292, 12.054], [2.033, 0.016, 13.772], [7.1, 6.88, 13.955], [3.651, 5.108, 14.008], [5.362, 1.642, 14.118], [0.295, 3.417, 14.145], [1.161, 1.678, 15.562], [2.804, 6.831, 15.581], [7.919, 5.13, 15.594], [4.542, 3.376, 15.595], [6.229, 0.01, 15.637], [7.1, 2.549, 15.707], [5.356, 5.956, 15.735], [1.973, 4.244, 15.735], [0.275, 7.655, 15.772], [3.699, 0.857, 15.778], [1.978, 0.008, 17.702], [3.681, 5.102, 17.706], [0.281, 3.404, 17.708], [7.079, 6.805, 17.72], [6.232, 4.253, 17.798], [2.829, 2.559, 17.801], [1.134, 5.945, 17.803], [5.382, 1.708, 17.729], [7.929, 0.87, 17.813], [4.527, 7.644, 17.815], [7.08, 2.56, 19.785], [1.983, 4.255, 19.781], [0.285, 7.655, 19.78], [5.38, 5.953, 19.783], [3.68, 0.857, 19.782], [1.133, 1.707, 19.78], [4.531, 3.405, 19.78], [2.831, 6.803, 19.779], [7.929, 5.107, 19.779], [6.23, 0.008, 19.784], [7.93, 0.858, 21.716], [2.832, 2.555, 21.717], [1.137, 5.954, 21.715], [6.232, 4.255, 21.717], [4.532, 7.652, 21.717], [0.286, 3.406, 21.902], [3.684, 5.103, 21.902], [1.984, 0.008, 21.902], [7.081, 6.804, 21.902], [5.38, 1.707, 21.903], [7.08, 2.558, 23.828], [1.988, 4.254, 23.828], [0.286, 7.656, 23.824], [5.382, 5.952, 23.828], [3.683, 0.86, 23.828], [1.137, 1.712, 24.012], [4.534, 3.404, 24.018], [2.84, 6.804, 24.011], [7.933, 5.101, 24.01], [6.226, 0.012, 24.012], [0.288, 3.407, 25.951], [3.68, 5.098, 25.958], [1.998, 0.013, 25.933], [7.077, 6.807, 25.918], [5.383, 1.714, 25.966], [2.838, 2.556, 25.972], [6.227, 4.254, 25.962], [4.533, 7.652, 25.961], [1.141, 5.948, 25.937], [7.931, 0.87, 25.94]]}, "structure_relaxed_in_r2scan": {"lattice_angstrom": [[8.495, 0.0, 0.0], [0.0, 8.496, 0.0], [-3.945, 1.237, 45.186]], "species": ["Al", "Ti", "Ti", "Al", "Ti", "Ti", "Al", "Al", "Al", "Ti", "P", "P", "Al", "Al", "Al", "Ti", "Ti", "Ti", "Ti", "Ti", "P", "P", "As", "In", "In", "In", "In", "As", "As", "As", "As", "In", "In", "In", "In", "P", "P", "P", "P", "In", "In", "In", "In", "As", "As", "As", "As", "In", "In", "In", "In", "P", "P", "P", "P", "In", "In", "In", "In", "As", "As", "As", "As", "In", "In", "In", "In", "P", "P", "P", "P", "In", "In", "In", "In", "As", "As", "As", "As", "In", "In", "In", "In", "P", "P", "P", "P", "In", "In", "In", "In", "As", "As", "As", "P", "P", "Ti", "Ti", "Ti", "Ti", "Ti", "Al", "Al", "Al", "Al", "Al", "Al", "Al", "Al", "Al", "Ti", "Ti", "Ti", "Al", "Ti", "Ti", "Al", "Al", "Al", "Al", "Al", "Al", "Al", "Al", "Al", "Al", "Ti", "Ti", "Ti", "Ti", "Ti", "Al", "Al", "Al", "Al", "Al", "Al", "Al", "Al", "Al", "Al", "Ti", "Ti", "Ti", "Ti", "Ti", "Al", "Al", "Al", "Al", "Al", "Al", "Al", "Al", "Al", "Al"], "cartesian_positions_angstrom": [[4.234, 6.422, -17.201], [3.352, 3.884, -17.288], [5.104, 0.45, -17.251], [0.772, 4.72, -17.136], [1.695, 7.275, -17.291], [6.752, 5.56, -17.266], [5.921, 3.021, -17.094], [2.532, 1.32, -17.098], [7.671, 8.094, -17.081], [-0.023, 2.159, -17.173], [2.456, 5.607, -15.577], [6.012, 7.197, -15.408], [4.223, 2.192, -15.254], [7.547, 3.828, -15.118], [0.915, 0.515, -15.11], [3.606, 7.899, -14.872], [4.877, 4.986, -14.878], [1.744, 3.307, -14.949], [6.685, 1.035, -14.893], [0.024, 6.402, -14.884], [2.605, 1.438, -13.657], [5.824, 2.967, -13.661], [3.513, 6.282, -12.999], [0.164, 4.835, -12.422], [8.476, 7.97, -12.383], [4.197, 8.556, -11.848], [4.441, 4.204, -11.674], [6.49, 0.107, -10.598], [2.061, 4.127, -10.553], [1.925, 8.443, -10.5], [6.728, 4.358, -10.47], [6.378, 6.484, -8.958], [6.412, 2.19, -8.966], [2.122, 6.301, -8.982], [2.08, 2.052, -8.946], [8.495, 6.372, -7.501], [8.495, 2.124, -7.501], [4.247, 6.372, -7.501], [4.247, 2.124, -7.501], [0.0, 0.0, -6.048], [8.495, 4.248, -6.048], [4.247, 0.0, -6.048], [4.247, 4.248, -6.048], [6.371, 8.496, -4.501], [6.371, 4.248, -4.501], [2.124, 8.496, -4.501], [2.124, 4.248, -4.501], [6.371, 6.372, -2.952], [6.371, 2.124, -2.952], [2.124, 6.372, -2.952], [2.124, 2.124, -2.952], [8.495, 6.372, -1.5], [8.495, 2.124, -1.5], [4.247, 6.372, -1.5], [4.247, 2.124, -1.5], [0.0, 0.0, -0.047], [8.495, 4.248, -0.047], [4.247, 0.0, -0.047], [4.247, 4.248, -0.047], [6.371, 8.496, 1.5], [6.371, 4.248, 1.5], [2.124, 8.496, 1.5], [2.124, 4.248, 1.5], [6.371, 6.372, 3.048], [6.371, 2.124, 3.048], [2.124, 6.372, 3.048], [2.124, 2.124, 3.048], [8.495, 6.372, 4.501], [8.495, 2.124, 4.501], [4.247, 6.372, 4.501], [4.247, 2.124, 4.501], [0.0, 0.0, 5.954], [8.495, 4.248, 5.954], [4.247, 0.0, 5.954], [4.247, 4.248, 5.954], [6.371, 8.496, 7.501], [6.371, 4.248, 7.501], [2.124, 8.496, 7.501], [2.124, 4.248, 7.501], [6.436, 6.404, 9.046], [6.313, 2.093, 9.037], [2.238, 6.366, 9.072], [2.03, 2.128, 9.064], [4.175, 2.285, 10.466], [0.087, 6.18, 10.473], [8.404, 1.958, 10.545], [4.349, 6.569, 10.565], [4.96, 4.361, 11.802], [7.782, 4.116, 11.86], [0.066, 8.266, 11.949], [4.127, 0.258, 12.033], [2.05, 0.026, 13.739], [7.094, 6.883, 13.958], [3.613, 5.109, 14.019], [5.369, 1.643, 14.125], [0.297, 3.398, 14.169], [1.189, 1.628, 15.549], [2.76, 6.871, 15.566], [7.89, 5.136, 15.591], [4.55, 3.378, 15.59], [6.229, 0.005, 15.638], [7.106, 2.542, 15.721], [5.329, 5.965, 15.747], [1.961, 4.241, 15.753], [0.26, 7.65, 15.802], [3.707, 0.859, 15.794], [1.977, 0.006, 17.683], [3.672, 5.102, 17.712], [0.278, 3.398, 17.714], [7.072, 6.801, 17.724], [6.224, 4.25, 17.818], [2.83, 2.568, 17.831], [1.123, 5.933, 17.834], [5.376, 1.706, 17.733], [7.916, 0.869, 17.842], [4.531, 7.64, 17.845], [7.073, 2.556, 19.805], [1.978, 4.252, 19.803], [0.279, 7.65, 19.798], [5.376, 5.949, 19.805], [3.675, 0.854, 19.802], [1.129, 1.705, 19.796], [4.525, 3.404, 19.8], [2.826, 6.799, 19.797], [7.923, 5.101, 19.796], [6.224, 0.003, 19.804], [7.925, 0.855, 21.725], [2.822, 2.554, 21.731], [1.131, 5.949, 21.722], [6.228, 4.252, 21.725], [4.526, 7.65, 21.726], [0.279, 3.402, 21.921], [3.68, 5.102, 21.927], [1.978, 0.003, 21.931], [7.076, 6.804, 21.92], [5.372, 1.703, 21.93], [7.074, 2.555, 23.84], [1.981, 4.253, 23.842], [0.279, 7.65, 23.835], [5.38, 5.951, 23.838], [3.676, 0.857, 23.844], [1.128, 1.706, 24.041], [4.529, 3.401, 24.046], [2.841, 6.801, 24.045], [7.928, 5.097, 24.029], [6.213, 0.014, 24.042], [0.282, 3.405, 25.962], [3.672, 5.088, 25.979], [1.993, 0.006, 25.95], [7.065, 6.804, 25.924], [5.379, 1.717, 25.987], [2.833, 2.555, 25.988], [6.221, 4.251, 25.975], [4.526, 7.652, 25.968], [1.132, 5.945, 25.952], [7.927, 0.869, 25.958]]}}, {"contact_face": "(130)", "contact_strains_percent": [6.4, 0.9], "area_angstrom2": 72.2, "formula": "Al35As21In36P20Ti21", "electron_barrier_eV": -0.24, "hole_barrier_eV": 0.99, "interface_energy_J_per_m2": 0.68, "k_mesh": [4, 4, 1], "largest_force_eV_per_angstrom": 0.087, "relaxation_settled": true, "thickest_mixed_layer_angstrom": 0.5, "contact_atoms": 56, "contact_atoms_over_3.6_angstrom_from_the_semiconductors": 31, "structure_from_the_learned_potential": {"lattice_angstrom": [[8.495, 0.0, 0.0], [0.0, 8.496, 0.0], [-0.553, -0.783, 41.028]], "species": ["Al", "Al", "Ti", "Ti", "Ti", "Ti", "Al", "Al", "Al", "Al", "Al", "Al", "Ti", "Ti", "Ti", "Ti", "Al", "Al", "P", "P", "P", "P", "Ti", "In", "In", "In", "In", "As", "As", "As", "As", "In", "In", "In", "In", "P", "P", "P", "P", "In", "In", "In", "In", "As", "As", "As", "As", "In", "In", "In", "In", "P", "P", "P", "P", "In", "In", "In", "In", "As", "As", "As", "As", "In", "In", "In", "In", "P", "P", "P", "P", "In", "In", "In", "In", "As", "As", "As", "As", "In", "In", "In", "In", "P", "P", "P", "P", "In", "In", "In", "In", "As", "Al", "As", "As", "As", "As", "Ti", "Ti", "Ti", "Ti", "Al", "Al", "Al", "Al", "Al", "Al", "Al", "Al", "Ti", "Ti", "Ti", "Ti", "Al", "Al", "Al", "Al", "Al", "Al", "Al", "Al", "Ti", "Ti", "Al", "Al", "Ti", "Ti", "Al", "Al", "Al", "Al", "Al", "Al"], "cartesian_positions_angstrom": [[4.806, 3.004, -17.654], [0.534, 3.006, -17.634], [4.796, 0.247, -17.684], [0.575, 0.249, -17.686], [4.776, 5.75, -17.566], [0.568, 5.756, -17.556], [6.937, 7.224, -16.359], [2.697, 7.285, -16.338], [6.936, 1.462, -16.312], [2.686, 1.511, -16.257], [6.906, 4.393, -16.22], [2.646, 4.412, -16.207], [4.779, 2.966, -14.972], [0.542, 2.944, -14.943], [4.88, 8.475, -14.8], [0.526, 8.47, -14.79], [4.662, 5.68, -14.759], [0.474, 5.673, -14.756], [6.921, 1.765, -13.916], [2.634, 6.956, -13.889], [6.804, 6.774, -13.864], [2.795, 1.831, -13.828], [6.803, 4.245, -13.371], [4.262, 3.947, -12.242], [0.742, 3.929, -12.173], [8.053, 8.459, -12.088], [3.806, 8.5, -12.05], [6.663, 4.234, -10.758], [6.022, 0.014, -10.476], [1.757, 0.043, -10.46], [2.487, 4.275, -10.369], [6.371, 6.332, -9.016], [6.376, 2.17, -8.998], [2.126, 6.476, -8.908], [2.129, 2.101, -8.897], [8.495, 6.372, -7.501], [8.495, 2.124, -7.501], [4.247, 6.372, -7.501], [4.247, 2.124, -7.501], [0.0, 0.0, -6.048], [8.495, 4.248, -6.048], [4.247, 0.0, -6.048], [4.247, 4.248, -6.048], [6.371, 8.496, -4.501], [6.371, 4.248, -4.501], [2.124, 8.496, -4.501], [2.124, 4.248, -4.501], [6.371, 6.372, -2.952], [6.371, 2.124, -2.952], [2.124, 6.372, -2.952], [2.124, 2.124, -2.952], [8.495, 6.372, -1.5], [8.495, 2.124, -1.5], [4.247, 6.372, -1.5], [4.247, 2.124, -1.5], [0.0, 0.0, -0.047], [8.495, 4.248, -0.047], [4.247, 0.0, -0.047], [4.247, 4.248, -0.047], [6.371, 8.496, 1.5], [6.371, 4.248, 1.5], [2.124, 8.496, 1.5], [2.124, 4.248, 1.5], [6.371, 6.372, 3.048], [6.371, 2.124, 3.048], [2.124, 6.372, 3.048], [2.124, 2.124, 3.048], [8.495, 6.372, 4.501], [8.495, 2.124, 4.501], [4.247, 6.372, 4.501], [4.247, 2.124, 4.501], [0.0, 0.0, 5.954], [8.495, 4.248, 5.954], [4.247, 0.0, 5.954], [4.247, 4.248, 5.954], [6.371, 8.496, 7.501], [6.371, 4.248, 7.501], [2.124, 8.496, 7.501], [2.124, 4.248, 7.501], [6.366, 6.376, 9.038], [6.365, 2.12, 9.046], [2.12, 6.376, 9.034], [2.117, 2.121, 9.04], [4.229, 2.084, 10.512], [0.006, 6.401, 10.502], [0.007, 2.087, 10.512], [4.235, 6.397, 10.502], [8.343, 4.251, 11.892], [4.392, 4.245, 11.892], [4.299, -0.004, 12.058], [8.444, -0.001, 12.058], [2.119, 3.792, 13.687], [6.367, 3.885, 13.766], [2.12, 1.108, 13.825], [6.368, 1.256, 13.821], [2.121, 6.669, 13.946], [6.372, 6.538, 14.026], [4.319, 8.214, 14.94], [8.418, 8.211, 14.942], [4.168, 5.155, 15.105], [0.07, 5.154, 15.104], [4.295, 2.464, 15.101], [8.439, 2.465, 15.102], [2.122, 6.712, 16.465], [6.369, 6.709, 16.507], [6.367, 3.84, 16.5], [2.121, 0.94, 16.532], [2.12, 3.81, 16.528], [6.369, 0.969, 16.565], [4.227, 2.462, 17.774], [0.017, 2.462, 17.774], [4.237, 7.972, 17.887], [0.007, 7.972, 17.888], [4.254, 5.218, 17.834], [8.489, 5.219, 17.834], [6.37, 0.972, 19.213], [2.121, 0.972, 19.206], [6.37, 6.595, 19.246], [2.122, 6.593, 19.242], [6.37, 3.701, 19.282], [2.121, 3.702, 19.3], [4.249, 5.213, 20.54], [-0.002, 5.214, 20.54], [4.248, 7.965, 20.614], [0.007, 7.967, 20.613], [4.245, 2.224, 20.691], [-0.002, 2.226, 20.699], [6.368, 3.734, 21.967], [2.119, 3.732, 21.978], [6.371, 0.838, 21.973], [2.123, 0.84, 21.982], [6.374, 6.463, 22.019], [2.126, 6.461, 22.02]]}, "structure_relaxed_in_r2scan": {"lattice_angstrom": [[8.495, 0.0, 0.0], [0.0, 8.496, 0.0], [-0.532, -0.79, 41.003]], "species": ["Al", "Al", "Ti", "Ti", "Ti", "Ti", "Al", "Al", "Al", "Al", "Al", "Al", "Ti", "Ti", "Ti", "Ti", "Al", "Al", "P", "P", "P", "P", "Ti", "In", "In", "In", "In", "As", "As", "As", "As", "In", "In", "In", "In", "P", "P", "P", "P", "In", "In", "In", "In", "As", "As", "As", "As", "In", "In", "In", "In", "P", "P", "P", "P", "In", "In", "In", "In", "As", "As", "As", "As", "In", "In", "In", "In", "P", "P", "P", "P", "In", "In", "In", "In", "As", "As", "As", "As", "In", "In", "In", "In", "P", "P", "P", "P", "In", "In", "In", "In", "As", "Al", "As", "As", "As", "As", "Ti", "Ti", "Ti", "Ti", "Al", "Al", "Al", "Al", "Al", "Al", "Al", "Al", "Ti", "Ti", "Ti", "Ti", "Al", "Al", "Al", "Al", "Al", "Al", "Al", "Al", "Ti", "Ti", "Al", "Al", "Ti", "Ti", "Al", "Al", "Al", "Al", "Al", "Al"], "cartesian_positions_angstrom": [[4.777, 2.999, -17.671], [0.517, 2.998, -17.633], [4.771, 0.249, -17.687], [0.545, 0.247, -17.693], [4.757, 5.747, -17.587], [0.529, 5.742, -17.578], [6.908, 7.212, -16.361], [2.671, 7.284, -16.333], [6.914, 1.458, -16.316], [2.661, 1.516, -16.232], [6.879, 4.379, -16.24], [2.62, 4.418, -16.21], [4.752, 3.009, -15.002], [0.506, 2.961, -14.935], [4.896, 8.493, -14.801], [0.462, 8.453, -14.791], [4.664, 5.719, -14.83], [0.43, 5.684, -14.82], [6.856, 1.76, -13.938], [2.586, 6.922, -13.93], [6.79, 6.772, -13.851], [2.785, 1.872, -13.828], [6.767, 4.271, -13.464], [4.23, 4.019, -12.319], [0.663, 4.021, -12.202], [8.09, 8.485, -12.094], [3.848, 8.504, -12.096], [6.626, 4.23, -10.734], [6.045, 0.006, -10.47], [1.802, 0.016, -10.471], [2.459, 4.256, -10.409], [6.371, 6.322, -9.023], [6.375, 2.17, -9.008], [2.128, 6.449, -8.916], [2.131, 2.08, -8.912], [8.495, 6.372, -7.501], [8.495, 2.124, -7.501], [4.247, 6.372, -7.501], [4.247, 2.124, -7.501], [0.0, 0.0, -6.048], [8.495, 4.248, -6.048], [4.247, 0.0, -6.048], [4.247, 4.248, -6.048], [6.371, 8.496, -4.501], [6.371, 4.248, -4.501], [2.124, 8.496, -4.501], [2.124, 4.248, -4.501], [6.371, 6.372, -2.952], [6.371, 2.124, -2.952], [2.124, 6.372, -2.952], [2.124, 2.124, -2.952], [8.495, 6.372, -1.5], [8.495, 2.124, -1.5], [4.247, 6.372, -1.5], [4.247, 2.124, -1.5], [0.0, 0.0, -0.047], [8.495, 4.248, -0.047], [4.247, 0.0, -0.047], [4.247, 4.248, -0.047], [6.371, 8.496, 1.5], [6.371, 4.248, 1.5], [2.124, 8.496, 1.5], [2.124, 4.248, 1.5], [6.371, 6.372, 3.048], [6.371, 2.124, 3.048], [2.124, 6.372, 3.048], [2.124, 2.124, 3.048], [8.495, 6.372, 4.501], [8.495, 2.124, 4.501], [4.247, 6.372, 4.501], [4.247, 2.124, 4.501], [0.0, 0.0, 5.954], [8.495, 4.248, 5.954], [4.247, 0.0, 5.954], [4.247, 4.248, 5.954], [6.371, 8.496, 7.501], [6.371, 4.248, 7.501], [2.124, 8.496, 7.501], [2.124, 4.248, 7.501], [6.37, 6.375, 9.053], [6.371, 2.12, 9.073], [2.122, 6.374, 9.049], [2.124, 2.118, 9.06], [4.232, 2.099, 10.529], [0.006, 6.392, 10.514], [0.017, 2.1, 10.529], [4.239, 6.391, 10.514], [8.324, 4.264, 11.948], [4.418, 4.264, 11.947], [4.285, -0.004, 12.064], [8.457, -0.002, 12.064], [2.123, 3.803, 13.728], [6.37, 3.854, 13.788], [2.124, 1.141, 13.832], [6.372, 1.27, 13.803], [2.122, 6.678, 13.92], [6.371, 6.549, 13.997], [4.327, 8.2, 14.937], [8.417, 8.2, 14.938], [4.155, 5.167, 15.086], [0.091, 5.169, 15.086], [4.295, 2.46, 15.133], [8.445, 2.462, 15.133], [2.123, 6.735, 16.45], [6.371, 6.745, 16.489], [6.369, 3.849, 16.501], [2.122, 0.964, 16.505], [2.122, 3.814, 16.521], [6.371, 1.001, 16.542], [4.238, 2.49, 17.804], [0.007, 2.492, 17.805], [4.234, 7.979, 17.856], [0.014, 7.979, 17.858], [4.249, 5.232, 17.819], [8.49, 5.233, 17.819], [6.372, 0.982, 19.19], [2.12, 0.978, 19.174], [6.37, 6.604, 19.228], [2.123, 6.594, 19.221], [6.371, 3.72, 19.27], [2.121, 3.716, 19.288], [4.241, 5.21, 20.519], [-0.0, 5.21, 20.521], [4.246, 7.961, 20.592], [-0.001, 7.963, 20.592], [4.232, 2.21, 20.669], [0.008, 2.214, 20.683], [6.366, 3.711, 21.951], [2.119, 3.712, 21.958], [6.368, 0.83, 21.949], [2.12, 0.83, 21.966], [6.37, 6.448, 21.998], [2.118, 6.451, 22.004]]}}, {"contact_face": "(110)", "contact_strains_percent": [0.4, -5.3], "area_angstrom2": 72.2, "formula": "Al41As20In36P22Ti24", "electron_barrier_eV": 0.0, "hole_barrier_eV": 0.75, "interface_energy_J_per_m2": 0.83, "k_mesh": [4, 2, 1], "largest_force_eV_per_angstrom": 0.097, "relaxation_settled": true, "thickest_mixed_layer_angstrom": 0.2, "contact_atoms": 65, "contact_atoms_over_3.6_angstrom_from_the_semiconductors": 41, "structure_from_the_learned_potential": {"lattice_angstrom": [[4.247, 4.248, 0.0], [-8.495, 8.496, 0.0], [1.759, -5.3, 42.404]], "species": ["Al", "Al", "Al", "Al", "Al", "Al", "Al", "Al", "Al", "Ti", "Ti", "Ti", "Al", "Al", "Al", "Ti", "Ti", "Ti", "P", "P", "P", "P", "P", "In", "In", "In", "In", "As", "As", "As", "As", "In", "In", "In", "In", "P", "P", "P", "P", "In", "In", "In", "In", "As", "As", "As", "As", "In", "In", "In", "In", "P", "P", "P", "P", "In", "In", "In", "In", "As", "As", "As", "As", "In", "In", "In", "In", "P", "P", "P", "P", "In", "In", "In", "In", "As", "As", "As", "As", "In", "In", "In", "In", "P", "P", "P", "P", "In", "In", "In", "In", "P", "As", "As", "As", "Al", "Al", "As", "Ti", "Ti", "Ti", "Al", "Al", "Al", "Ti", "Ti", "Ti", "Al", "Al", "Al", "Al", "Al", "Al", "Al", "Al", "Al", "Ti", "Ti", "Ti", "Al", "Al", "Al", "Ti", "Ti", "Ti", "Al", "Al", "Al", "Al", "Al", "Al", "Al", "Al", "Al", "Ti", "Ti", "Ti", "Al", "Al", "Al", "Ti", "Ti", "Ti"], "cartesian_positions_angstrom": [[-2.474, 5.507, -17.894], [0.346, 2.687, -17.873], [-5.302, 8.334, -17.871], [-8.018, 8.466, -17.236], [-5.196, 5.627, -17.23], [-2.366, 2.771, -17.208], [-3.659, 9.992, -16.687], [-0.81, 7.179, -16.686], [2.011, 4.338, -16.662], [-6.427, 10.061, -15.908], [-0.779, 4.415, -15.902], [-3.571, 7.182, -15.866], [-3.361, 4.602, -15.215], [-6.184, 7.484, -15.18], [-0.493, 1.764, -15.138], [-4.608, 11.817, -14.864], [-1.872, 9.03, -14.826], [0.974, 6.13, -14.671], [-1.531, 6.536, -14.513], [1.356, 3.583, -14.465], [-4.423, 9.298, -14.401], [-1.674, 3.396, -13.767], [-4.577, 6.14, -13.614], [-4.269, 12.566, -12.226], [0.131, 7.955, -12.127], [0.068, 4.749, -12.012], [-4.314, 8.234, -11.967], [-2.072, 8.449, -10.605], [-6.466, 8.518, -10.519], [2.195, 4.258, -10.496], [-2.106, 4.314, -10.472], [-2.139, 6.402, -8.918], [-2.126, 10.606, -8.985], [2.121, 2.154, -8.941], [2.146, 6.393, -8.956], [0.0, 6.372, -7.501], [-4.247, 6.372, -7.501], [-4.247, 10.62, -7.501], [0.0, 2.124, -7.501], [0.0, 8.496, -6.048], [-4.247, 8.496, -6.048], [0.0, 0.0, -6.048], [0.0, 4.248, -6.048], [-2.124, 8.496, -4.501], [-6.371, 8.496, -4.501], [2.124, 4.248, -4.501], [-2.124, 4.248, -4.501], [-2.124, 6.372, -2.952], [-2.124, 10.62, -2.952], [2.124, 2.124, -2.952], [2.124, 6.372, -2.952], [0.0, 6.372, -1.5], [-4.247, 6.372, -1.5], [-4.247, 10.62, -1.5], [0.0, 2.124, -1.5], [0.0, 8.496, -0.047], [-4.247, 8.496, -0.047], [0.0, 0.0, -0.047], [0.0, 4.248, -0.047], [-2.124, 8.496, 1.5], [-6.371, 8.496, 1.5], [2.124, 4.248, 1.5], [-2.124, 4.248, 1.5], [-2.124, 6.372, 3.048], [-2.124, 10.62, 3.048], [2.124, 2.124, 3.048], [2.124, 6.372, 3.048], [0.0, 6.372, 4.501], [-4.247, 6.372, 4.501], [-4.247, 10.62, 4.501], [0.0, 2.124, 4.501], [0.0, 8.496, 5.954], [-4.247, 8.496, 5.954], [0.0, 0.0, 5.954], [0.0, 4.248, 5.954], [-2.124, 8.496, 7.501], [-6.371, 8.496, 7.501], [2.124, 4.248, 7.501], [-2.124, 4.248, 7.501], [-2.11, 6.411, 9.048], [-2.196, 10.615, 9.101], [2.098, 2.089, 9.037], [2.188, 6.375, 8.991], [0.08, 6.327, 10.447], [-0.01, 2.082, 10.515], [-4.249, 6.472, 10.538], [-4.354, 10.477, 10.58], [-3.662, 4.239, 11.67], [3.665, 4.189, 11.888], [0.584, 4.207, 11.93], [-4.454, 8.416, 12.269], [-1.664, 5.082, 13.408], [-7.093, 7.816, 13.732], [-1.781, 2.16, 13.877], [-4.765, 4.962, 13.988], [-3.042, 9.323, 14.472], [-0.138, 6.525, 14.505], [2.455, 3.384, 14.659], [-0.125, 3.696, 15.058], [-2.899, 6.479, 15.123], [-5.732, 9.372, 15.147], [0.113, 1.047, 15.596], [-2.692, 3.926, 15.794], [-5.511, 6.777, 15.792], [1.757, 5.504, 16.26], [-3.916, 11.212, 16.279], [-1.076, 8.353, 16.358], [-3.772, 8.483, 16.932], [-0.943, 5.643, 16.953], [1.815, 2.761, 17.042], [-0.869, 2.887, 17.599], [-6.543, 8.572, 17.61], [-3.692, 5.735, 17.633], [-2.189, 10.085, 18.278], [3.477, 4.417, 18.247], [0.655, 7.237, 18.284], [-4.903, 10.187, 18.906], [0.762, 4.52, 18.913], [-2.069, 7.361, 18.915], [-4.696, 7.569, 19.501], [0.959, 1.893, 19.523], [-1.858, 4.73, 19.499], [-7.322, 7.77, 20.082], [-1.655, 2.103, 20.091], [-4.485, 4.939, 20.098], [-2.96, 9.302, 20.74], [2.708, 3.636, 20.728], [-0.125, 6.467, 20.742], [-5.692, 9.394, 21.388], [-0.028, 3.733, 21.39], [-2.857, 6.567, 21.394], [-5.596, 6.662, 22.051], [0.066, 0.996, 22.046], [-2.764, 3.829, 22.056], [-4.068, 11.022, 22.7], [1.603, 5.355, 22.701], [-1.234, 8.198, 22.707], [-3.855, 8.406, 23.257], [1.811, 2.737, 23.251], [-1.017, 5.576, 23.257], [-6.485, 8.602, 23.868], [-0.817, 2.94, 23.871], [-3.644, 5.778, 23.884]]}, "structure_relaxed_in_r2scan": {"lattice_angstrom": [[4.247, 4.248, 0.0], [-8.495, 8.496, 0.0], [1.738, -5.297, 42.468]], "species": ["Al", "Al", "Al", "Al", "Al", "Al", "Al", "Al", "Al", "Ti", "Ti", "Ti", "Al", "Al", "Al", "Ti", "Ti", "Ti", "P", "P", "P", "P", "P", "In", "In", "In", "In", "As", "As", "As", "As", "In", "In", "In", "In", "P", "P", "P", "P", "In", "In", "In", "In", "As", "As", "As", "As", "In", "In", "In", "In", "P", "P", "P", "P", "In", "In", "In", "In", "As", "As", "As", "As", "In", "In", "In", "In", "P", "P", "P", "P", "In", "In", "In", "In", "As", "As", "As", "As", "In", "In", "In", "In", "P", "P", "P", "P", "In", "In", "In", "In", "P", "As", "As", "As", "Al", "Al", "As", "Ti", "Ti", "Ti", "Al", "Al", "Al", "Ti", "Ti", "Ti", "Al", "Al", "Al", "Al", "Al", "Al", "Al", "Al", "Al", "Ti", "Ti", "Ti", "Al", "Al", "Al", "Ti", "Ti", "Ti", "Al", "Al", "Al", "Al", "Al", "Al", "Al", "Al", "Al", "Ti", "Ti", "Ti", "Al", "Al", "Al", "Ti", "Ti", "Ti"], "cartesian_positions_angstrom": [[-2.465, 5.503, -17.903], [0.352, 2.68, -17.889], [-5.29, 8.331, -17.886], [-8.005, 8.467, -17.272], [-5.187, 5.634, -17.27], [-2.344, 2.771, -17.249], [-3.643, 9.98, -16.694], [-0.791, 7.176, -16.71], [2.014, 4.34, -16.684], [-6.432, 10.052, -15.95], [-0.769, 4.427, -15.937], [-3.541, 7.171, -15.894], [-3.341, 4.594, -15.236], [-6.151, 7.501, -15.177], [-0.477, 1.779, -15.149], [-4.592, 11.82, -14.896], [-1.824, 9.06, -14.855], [1.017, 6.109, -14.727], [-1.494, 6.585, -14.523], [1.375, 3.582, -14.493], [-4.379, 9.3, -14.386], [-1.673, 3.401, -13.752], [-4.568, 6.113, -13.578], [-4.254, 12.522, -12.257], [0.114, 7.923, -12.117], [0.031, 4.79, -11.99], [-4.319, 8.222, -11.966], [-2.078, 8.449, -10.592], [-6.473, 8.514, -10.512], [2.188, 4.256, -10.523], [-2.111, 4.296, -10.445], [-2.148, 6.406, -8.919], [-2.123, 10.606, -8.98], [2.116, 2.155, -8.951], [2.145, 6.372, -8.956], [0.0, 6.372, -7.501], [-4.247, 6.372, -7.501], [-4.247, 10.62, -7.501], [0.0, 2.124, -7.501], [0.0, 8.496, -6.048], [-4.247, 8.496, -6.048], [0.0, 0.0, -6.048], [0.0, 4.248, -6.048], [-2.124, 8.496, -4.501], [-6.371, 8.496, -4.501], [2.124, 4.248, -4.501], [-2.124, 4.248, -4.501], [-2.124, 6.372, -2.952], [-2.124, 10.62, -2.952], [2.124, 2.124, -2.952], [2.124, 6.372, -2.952], [0.0, 6.372, -1.5], [-4.247, 6.372, -1.5], [-4.247, 10.62, -1.5], [0.0, 2.124, -1.5], [0.0, 8.496, -0.047], [-4.247, 8.496, -0.047], [0.0, 0.0, -0.047], [0.0, 4.248, -0.047], [-2.124, 8.496, 1.5], [-6.371, 8.496, 1.5], [2.124, 4.248, 1.5], [-2.124, 4.248, 1.5], [-2.124, 6.372, 3.048], [-2.124, 10.62, 3.048], [2.124, 2.124, 3.048], [2.124, 6.372, 3.048], [0.0, 6.372, 4.501], [-4.247, 6.372, 4.501], [-4.247, 10.62, 4.501], [0.0, 2.124, 4.501], [0.0, 8.496, 5.954], [-4.247, 8.496, 5.954], [0.0, 0.0, 5.954], [0.0, 4.248, 5.954], [-2.124, 8.496, 7.501], [-6.371, 8.496, 7.501], [2.124, 4.248, 7.501], [-2.124, 4.248, 7.501], [-2.11, 6.41, 9.045], [-2.185, 10.611, 9.102], [2.098, 2.088, 9.048], [2.181, 6.371, 9.006], [0.061, 6.312, 10.439], [-0.01, 2.059, 10.516], [-4.238, 6.448, 10.531], [-4.334, 10.458, 10.56], [-3.685, 4.216, 11.667], [3.635, 4.148, 11.871], [0.628, 4.17, 11.926], [-4.432, 8.398, 12.267], [-1.667, 5.075, 13.407], [-7.048, 7.805, 13.698], [-1.728, 2.178, 13.846], [-4.738, 4.992, 13.988], [-3.031, 9.329, 14.444], [-0.153, 6.528, 14.535], [2.443, 3.391, 14.633], [-0.146, 3.73, 15.057], [-2.888, 6.487, 15.138], [-5.733, 9.369, 15.157], [0.119, 1.065, 15.575], [-2.681, 3.938, 15.81], [-5.503, 6.789, 15.783], [1.779, 5.536, 16.25], [-3.931, 11.242, 16.284], [-1.056, 8.384, 16.354], [-3.769, 8.496, 16.93], [-0.93, 5.655, 16.977], [1.818, 2.784, 17.022], [-0.865, 2.904, 17.619], [-6.546, 8.584, 17.625], [-3.688, 5.758, 17.657], [-2.186, 10.103, 18.273], [3.479, 4.435, 18.24], [0.666, 7.257, 18.291], [-4.904, 10.2, 18.908], [0.762, 4.537, 18.926], [-2.065, 7.378, 18.922], [-4.699, 7.574, 19.506], [0.96, 1.907, 19.528], [-1.86, 4.737, 19.51], [-7.324, 7.781, 20.107], [-1.651, 2.117, 20.12], [-4.484, 4.95, 20.125], [-2.968, 9.309, 20.755], [2.702, 3.644, 20.744], [-0.124, 6.476, 20.762], [-5.691, 9.402, 21.401], [-0.036, 3.741, 21.414], [-2.864, 6.573, 21.411], [-5.6, 6.667, 22.072], [0.06, 0.997, 22.066], [-2.767, 3.832, 22.078], [-4.072, 11.026, 22.716], [1.596, 5.355, 22.72], [-1.242, 8.199, 22.722], [-3.862, 8.407, 23.282], [1.807, 2.739, 23.278], [-1.025, 5.574, 23.289], [-6.495, 8.603, 23.896], [-0.824, 2.94, 23.905], [-3.651, 5.783, 23.932]]}}], "notes_on_the_results": {"notes": ["in cells 1, 2, 3 and 4 the two interfaces together are rich in the semiconductor's anions, as the search could choose among a face's endings and add atoms; a real contact with fewer to draw on could have another barrier", "at electron barriers under 0.10 eV the Fermi level is inside r²SCAN's own conduction band, whose electrons may hold the barrier up", "the search could add or remove atoms at the chemical potentials given, as if from a reservoir, and the interface energy includes what that gained; had the two crystals been their only source, with pure elements left over or the alloy's proportions shifted, the same cells would give 1.26 J/m², or less if those elements reacted in turn", "along (001) this ordered alloy is a stack of pure planes, and the search tried only three of each face's four endings, so which parent compound's layer meets the contact, and a surplus of up to a plane, may come from that limit or from only a slight preference"]}, "run_times": ["structure search with the learned potential PET-MAD, 4 runs (133 to 156 atoms): 727 to 1,239 s each on 16 vCPUs (AMD EPYC).", "r²SCAN relaxation in our DFT code, 4 runs (133 to 156 atoms): 169 to 480 s each on 16 vCPUs (AMD EPYC, Intel Xeon).", "r²SCAN single point in our DFT code (137 atoms): 690 s on 16 vCPUs (AMD EPYC).", "r²SCAN single point in our DFT code, 3 runs (133 to 156 atoms): 125 to 297 s each on 16 vCPUs (AMD EPYC, Intel Xeon)."]}